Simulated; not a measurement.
{"formula": "HoMn4Al8", "space_group": "I4/mmm", "property": "magnetic moments under pressure", "method": {"name": "r²SCAN, from cells of slightly less and more volume with the shape and atoms relaxed, at 0 K", "program": "our DFT code", "known_error": "In our tests of r²SCAN on three strongly magnetic metals, the net moment's fall with pressure was within 12% of the measured one in two of them, but three times too small in YFe₂, and in 29 crystals whose d ln m/d ln V was 1 or more, another meta-GGA found no magnetic order in half, and typically differed by a factor of two in the rest; none of those tests used our PAW files with 4f in the core."}, "notes": ["The remaining notes are on the crystal's structure and ground state.", "Ho is calculated as trivalent, with its 4f electrons held in the core, so their moment and levels are left out. Its PAW file is pslibrary's, regenerated with an added f projector that was set by agreement with VASP.", "A non-collinear magnetic order, of which none was calculated, may be lower.", "r²SCAN can give a metal moments that are too large, or that the real one lacks, and can choose the wrong order."], "caution": "The crystal's structure or ground state is in some doubt; see the notes after the results.", "values": {"log_moment_slope_with_log_volume": 1.46, "hydrostatic_bulk_modulus_GPa": 96.7}, "structure": {"cell": {"a": 8.874, "c": 5.08}, "sites": [["Ho", "2a", 0, 0, 0], ["Mn", "8f", 0.25, 0.25, 0.25], ["Al", "8i", 0.3417, 0, 0], ["Al", "8j", 0.2793, 0.5, 0]], "relaxed_in": "r²SCAN", "starting_structure": "a calculated one from the Materials Project"}, "ground_state": {"method": "r²SCAN", "program": "our DFT code", "energy_above_hull_meV_per_atom": 0, "magnetic_order_without_4f_moments": "antiferromagnetic"}, "notes_on_the_results": {"notes": ["With 2% less and more volume (steps of 0.02 in ln V), and the shape and atoms relaxed, in the same magnetic order, the pressure changes by +2.02 and −1.85 GPa, which is a bulk modulus of 96.7 GPa. Each 1% of volume changes a by 0.31% and c by 0.38%.", "The integral of the spin density's size, which is 1.00 μB per atom, changes by −2.96% when squeezed and by +2.88% when stretched, so d ln m/d ln V is 1.46.", "The remaining notes are on the crystal's structure and ground state.", "Against the structure on which the magnetic orders were first compared, the lowest one's relaxation strains the crystal by up to 2.3% and shifts atoms by up to 0.04 Å."]}, "run_times": {"this_property": ["Our DFT code, r²SCAN relaxation in a fixed cell, 5 runs (26 atoms, 250 k-points, spin-polarised): from 36 s (1 step) to 62 s (3 steps) on 16 vCPUs (AMD EPYC), summing to 4.2 min."]}}